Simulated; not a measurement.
{"formula": "Li5AlO4", "space_group": "Pbca", "property": "point defect", "of": {"defect": "Al vacancy"}, "method": {"name": "r²SCAN supercell at one k-point, searched from several starting structures in PBEsol, corrected for its size, and set against HSE06's band edges", "program": "VASP 6.6.1, with our DFT code for the band edges and the permittivity, and pydefect 0.10.1 for the correction"}, "notes": ["Charges from +3 to −3 were calculated, in a supercell of 80 atoms whose images lie 8.9 Å apart. There, at one mean-value k-point, away from Γ, VASP relaxed 64 defect structures with PBEsol, and then, with r²SCAN, the best at each charge that the defect held. A relaxation stops, often at its first step in the second functional, once it is predicted to gain under 4 meV more in the first or 8 meV in the second, and that gain is counted. One that runs out of steps may have up to 50 meV left. The size correction (after Kumagai and Oba) uses a static permittivity of 6.5 to 7.0 by axis.", "Each charge's spin was chosen at a k-point that splits degenerate levels, and in PBEsol unless another came close there, so a higher one may be the true one. Only the nearest neighbours are listed, so longer bonds may be left out.", "The remaining notes are on the crystal's structure and ground state.", "The gap in r²SCAN is typically 20 to 30% too narrow, by our tests."], "caution": "Some of these results are doubtful; see the notes after them.", "values": {"stable_charges": null, "transition_levels": null, "formation_energy_with_fermi_level_at_valence_band_top_eV": null, "formation_energy_with_fermi_level_in_mid_gap_eV": null}, "structure": {"cell": {"a": 8.909, "b": 9.066, "c": 9.032}, "sites": [["Li", "8c", 0.0992, 0.1445, 0.1269], ["Li", "8c", 0.1026, 0.6589, 0.8816], ["Li", "8c", 0.1315, 0.621, 0.1466], ["Li", "8c", 0.1384, 0.1018, 0.3856], ["Li", "8c", 0.1669, 0.6196, 0.6058], ["Al", "8c", 0.1162, 0.123, 0.8559], ["O", "8c", 0.0005, 0.2425, 0.9632], ["O", "8c", 0.0061, 0.5104, 0.7474], ["O", "8c", 0.2321, 0.243, 0.7519], ["O", "8c", 0.2387, 0.038, 0.9855]], "relaxed_in": "r²SCAN", "starting_structure": "a calculated one from the Materials Project"}, "ground_state": {"method": "r²SCAN", "program": "our DFT code", "energy_above_hull_meV_per_atom": 0, "magnetic_order": "none"}, "notes_on_the_results": {"notes": ["The band edges are HSE06's, by our DFT code, 6.6 eV apart. Aligned by the mean electrostatic potential, HSE06's valence-band top lies 0.83 eV below r²SCAN's, and its conduction-band bottom 0.18 eV above r²SCAN's, whose gap is 5.62 eV with the supercell's settings. Unless it is said below, a deep level stays put while those edges move, so its depth changes by that edge's shift.", "The defect's levels aren't settled, since at a charge of +1 a run didn't finish or didn't settle.", "The study goes on without counting those runs of the defect, so none of the numbers below is settled. As the Fermi level rises through the gap, the defect's charge goes from +2 to +1, then 0, then −1, then −2, then −3. (+2/+1) lies 1.00 eV above the valence-band top and 5.63 eV below the conduction-band bottom. (+1/0) lies 1.72 eV above the valence-band top and 4.91 eV below the conduction-band bottom. (0/−1) lies 2.42 eV above the valence-band top and 4.21 eV below the conduction-band bottom. (−1/−2) isn't settled: it comes out 2.45 eV above the valence-band top and 4.17 eV below the conduction-band bottom, but would move towards the trapped hole's level by as much as that one is too deep. The crossing (−1/−3) doesn't depend on that, and lies 3.47 eV above the valence-band top. (−2/−3) lies 4.48 eV above the valence-band top and 2.15 eV below the conduction-band bottom: its hole traps itself on a single O (one with 5 Li neighbours). That comes from the closed shell's own orbital, counted from the band edge, which avoids the self-interaction that spreads such a carrier. This level moves with that edge, so HSE06's shift is no part of its depth.", "At a charge of −3, its 4 nearest O (at first 1.77 Å away) move about 0.3 Å outwards. At a charge of −1, with two unpaired electrons and 87% of the atoms' spin on four O, its 4 nearest O (at first 1.77 Å away) move by 0.1 to 0.4 Å outwards. At a charge of 0, with three unpaired electrons and 88% of the atoms' spin on four O, its 4 nearest O (at first 1.77 Å away) move by up to 0.3 Å outwards. At a charge of +1, with two unpaired electrons and 84% of the atoms' spin on three O, one O atom nearby moves 1.7 Å, into the empty site, and then has 1 O at 1.39 Å. At a charge of +2, with one unpaired electron and 84% of the atoms' spin on two O, one O atom nearby moves 1.7 Å, into the empty site, and then has 2 O at 1.43 to 1.46 Å. At a charge of −2 the defect has the trapped hole. 75% of its orbital is on one O, with 9% on another O and 6% on one Li nearby. The first O's 5 bonds to Li, of 1.79 to 1.85 Å, lengthen by 0.11 Å.", "Formation energy, not settled: 2.76 eV with the Fermi level in mid-gap (1.79 eV at the valence-band top and −6.01 eV at the conduction-band bottom), under the conditions of growth that favour the defect most, with a chemical potential, counted from the element at 0 K, of −7.44 eV for Al, in equilibrium with O₂ gas at 1000 K and 1 bar and solid Li₂O from the Materials Project. Under the conditions that favour it least, it costs 7.19 eV more. Where the energy is below zero, the defect would form until it had moved the Fermi level.", "At a charge of 0 the defect can capture an electron from the conduction-band bottom, which frees 4.21 eV. Its luminescence isn't settled, since the run at a charge of −1 with the atoms held didn't finish.", "At a charge of +1 at least one starting structure didn't settle, or rearranged the whole cell, and is left out. At a charge of −1 or above, the vacancy's holes can bond the anions around it in many ways. So further starting structures brought those anions together, or moved one towards the empty site. The most promising new structures, if any, were also relaxed in r²SCAN, and count where it finds them clearly lower. A still lower one isn't ruled out."], "on_the_method": {"known_error": "This sort of defect wasn't checked systematically, but donors' levels deeper than 0.1 eV were 0.4 eV from measured ones on average, and anion vacancies' 0.6 eV; formation energies were 0.5 eV off for Schottky and Frenkel pairs, nearly all in halides, and a like calculation of neutral oxygen vacancies was 0.8 eV off."}}, "run_times": {"this_property": ["Our DFT code, r²SCAN single point (80 atoms, 3×3×3 k-mesh): 9 s on 16 vCPUs (AMD EPYC).", "Our DFT code, HSE06 single point (80 atoms, 8 k-points): 1.8 min on 32 vCPUs (AMD EPYC).", "Our DFT code, r²SCAN single point with band energies (80 atoms, 36 k-points, bands at 4 k-points): 13 s on 16 vCPUs (AMD EPYC).", "Our DFT code, r²SCAN DFPT Γ-point phonons, permittivity and Born charges with their ground state (80 atoms, 3×3×3 k-mesh, further k-points of its own for the field's response): 3.8 min on 16 vCPUs (AMD EPYC).", "pydefect, finite-size charge corrections, 75 runs: 2 to 4 s each on 4 vCPUs, summing to 3.1 min.", "Its runs, timed or not, include those on the perfect crystal, and any on an element, but not those behind its hull of competing phases."]}}